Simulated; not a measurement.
{"fragment": "NO", "formula": "NO", "face": "Mo(321)", "about": "Part of a network of reactions for the thermal atomic layer deposition of Mo on itself. The slab was cut from the crystal at rev-vdW-DF2's lattice (a = 3.149 Å), and is 8.2 Å thick, with its lowest 45% of atoms held. It has narrow (110) terraces, between close-packed steps. In rev-vdW-DF2's tests of this slab with Cl, CO and an adatom, a finer k-mesh than the energies' moved an energy of adsorption by up to 0.02 eV (0.9%), a wider cell (where the site was the same) by 0.010 eV (0.5%), and more held layers by 0.007 eV (0.4%), where the percentages are of those energies' mean size.", "method": "Plane-wave PAW DFT. rev-vdW-DF2 made the structures and vibrations, from starts that learned potentials proposed, and r²SCAN+rVV10, optB88-vdW and RPBE are single points on those structures. optB88-vdW is close kin to rev-vdW-DF2, so their agreement shows little, and RPBE has no dispersion, so it binds large fragments too weakly. A star marks what is adsorbed. Each fragment is alone in its cell on a clean face, where a film that grows is crowded and rough. Energies are electronic, with no zero-point energy unless they say so. The slab is Mo66, with its lowest 30 atoms held, in a cell of 1.11 nm² by 22.5 Å, with a dipole correction. Its k-mesh is 2×2 shifted for structures and 3×3 for energies, which are extrapolated from a Gaussian smearing of 0.2 eV. Each energy had a search for lower electronic states. rev-vdW-DF2's also tested for a magnet, and the other methods have spin only where it found one. Free molecules and solids were relaxed in rev-vdW-DF2 too, in cells and meshes of their own, and each method has one cutoff for them and the slab. Atoms count as bonded within 1.22 times the sum of their covalent radii plus 0.1 Å, and hollows of different stacking aren't told apart. Wavenumbers are with the slab held still, so by the reduced mass the stretch of a bond to one of its atoms is too low, by up to about half where that atom is much the lighter.", "search": "The learned potential PET-MAD relaxed 40 starts, which were made by docking it at random sites. It then tried 16 changes to the lowest. Another learned potential relaxed 48 more starts. DFT relaxed 5 of the proposed structures.", "known_errors": ["Against 9 binding energies of H, O and small molecules on Ru, Rh and Ir, derived from measurements, the mean absolute error was 0.33 eV (29% of the mean size) in rev-vdW-DF2, 0.49 (43%) in r²SCAN+rVV10, 0.33 (29%) in optB88-vdW and 0.29 (25%) in RPBE. In rev-vdW-DF2, all of them were too strong. RPBE's error is mostly that of NH₃ and two alkanes, which it binds too weakly or not at all. In rev-vdW-DF2, 7 differences between them of over 0.2 eV (0.61 on average) were 25% off, and 100% had the right sign. So rev-vdW-DF2 missed our pass mark (0.2 eV and 25%, with differences under 50% off and 85% right in sign). Trends between faces are barely tested. No measured case had a halogen, a precursor or a large ligand, or was on Mo or a compound.", "A random 75 early fragments were searched again, about three times as hard and from another seed. In rev-vdW-DF2 that found a state over 0.1 eV lower (3% of a mean formation energy) in 6 of them, by at most 0.8 eV. The larger ones among them had had about 50 to 65 starts on PET-MAD, where later ones have 112."], "first_starts_that_became_something_else_on_PET-MAD": {"N* + O*": 10}, "adsorption_energy_eV": {"reaction": "NO(g) → NO*", "unpaired_electrons_in_the_gas": 1, "rev-vdW-DF2": -3.62, "r²SCAN+rVV10": -3.75, "optB88-vdW": -3.57, "RPBE": -2.92, "range": "0.83 eV, 24% of their mean size (0.18 eV without RPBE)", "signs": "agree"}, "formation_energy_eV": {"reaction": "NH3(g) + H2O(g) → NO* + 2.5 H2(g)", "rev-vdW-DF2": 0.59, "r²SCAN+rVV10": 0.7, "optB88-vdW": 0.52, "RPBE": 1.17, "range": "0.65 eV, 87% of their mean size (0.18 eV without RPBE)", "signs": "agree"}, "desorption": {"about": "Whole, by detailed balance with an ideal gas, assuming that every collision sticks with no barrier, on 15 sites a nm². It may react sooner. The adsorbate's atoms vibrate harmonically on a rigid slab, with imaginary modes and those under 50 cm⁻¹ raised to that, which understates the entropy of what is loosely bound.", "°C": [200, 300, 400], "rev-vdW-DF2_zero_point_change_on_adsorbing_eV": 0.04, "free_energy_of_adsorption_at_10_Pa_eV": {"rev-vdW-DF2": [-2.38, -2.13, -1.87], "r²SCAN+rVV10": [-2.51, -2.26, -2.0], "optB88-vdW": [-2.33, -2.08, -1.82], "RPBE": [-1.68, -1.42, -1.17]}, "log10_rate_constant_per_s": {"rev-vdW-DF2": [-21.2, -14.6, -9.9], "r²SCAN+rVV10": [-22.6, -15.7, -10.9], "optB88-vdW": [-20.7, -14.1, -9.6], "RPBE": [-13.7, -8.4, -4.7], "range": [8.9, 7.3, 6.2], "range_without_RPBE": [1.9, 1.6, 1.3]}}, "in_rev-vdW-DF2": {"bonded": "N to 3 Mo; O to 1 Mo", "bonds_to_the_slab_Å": {"N1–Mo(s)": [2.01, 2.05, 2.2], "O2–Mo(s)": [2.0]}, "own_bonds_Å": {"N1–O2": 1.4}, "bader_charge_e": -1.29, "bader_charges_e": {"N1": -0.68, "O2": -0.61}, "work_function_eV": {"clean": 4.45, "with_it": 4.79}, "d_band_centre_of_the_bonded_atoms_when_clean_eV": -0.17, "largest_move_of_a_slab_atom_Å": 0.19, "wavenumbers_cm-1": "154 254 373 441 486 861", "structure_Å": "N1 0.00 0.00 1.01; O2 1.05 -0.37 1.87; Mo(s) -0.94 -0.76 -0.64; Mo(s) -0.08 1.77 0.05; Mo(s) 1.97 -0.34 0.10"}, "doubts": ["Some of these results are doubtful; see the notes after them."], "notes_on_the_results": {"doubts": ["In DFT 4 of its 5 starts didn't stay whole, and the lowest of those became N* + O*, so this minimum may be a high and short-lived one, whose energy is no guide to how strongly the face binds it."]}, "run_times": ["a search for a fragment's poses with the learned potential PET-MAD (68 atoms): 194 s on 16 vCPUs (AMD EPYC).", "relaxations with a learned potential, and not DFT (68 atoms): 3 s on one shared H100.", "rev-vdW-DF2 relaxation of a slab, 6 runs (66 to 68 atoms): 29 to 300 s each on 16 vCPUs (AMD EPYC).", "rev-vdW-DF2 single point on a slab, with a search for lower electronic states, 3 runs (66 to 68 atoms): 15 to 442 s each on 16 vCPUs (AMD EPYC).", "r²SCAN+rVV10 single point on a slab, with a search for lower electronic states, 2 runs (66 to 68 atoms): 109 to 216 s each on 16 vCPUs (AMD EPYC).", "optB88-vdW single point on a slab, with a search for lower electronic states, 2 runs (66 to 68 atoms): 31 to 66 s each on 16 vCPUs (AMD EPYC).", "RPBE single point on a slab, with a search for lower electronic states, 2 runs (66 to 68 atoms): 29 to 54 s each on 16 vCPUs (AMD EPYC, Intel Xeon).", "rev-vdW-DF2 force constants of an adsorbate by finite differences in the DFT code (68 atoms): 188 s on 16 vCPUs (AMD EPYC)."]}